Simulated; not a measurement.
{"step": "Ta(NH2)I4* → Ta(NH2)I3* + I*", "face": "ε-TaN(10-11)", "about": "Part of a network of reactions for the thermal atomic layer deposition of TaN on itself. The slab was cut from the crystal at rev-vdW-DF2's lattice (a = 5.210, c = 2.913 Å), and is 9.2 Å thick, with its lowest 58% of atoms held and N outermost. In rev-vdW-DF2 it had the lowest surface energy of 12 endings with the film's own formula, of 4 low-index faces that aren't polar, each in its smallest cell. In rev-vdW-DF2's tests of this slab with Cl, CO and an adatom, a finer k-mesh than the energies' moved an energy of adsorption by up to 0.02 eV (0.7%), a wider cell (where the site was the same) by 0.006 eV (0.3%), and more held layers by 0.03 eV (1.1%), where the percentages are of those energies' mean size. Vibrations are taken on a rigid slab, so by the reduced mass the stretch of a bond to one of its N, other than H's, can be a quarter or more too low. The film is taken to be this form of the crystal, though it may grow in another, or be amorphous.", "method": "Plane-wave PAW DFT in our DFT code. rev-vdW-DF2 made the structures and vibrations, from starts that learned potentials proposed, and r²SCAN+rVV10, optB88-vdW and RPBE are single points on those structures. optB88-vdW is close kin to rev-vdW-DF2, so their agreement shows little, and RPBE has no dispersion, so it binds large fragments too weakly. A star marks what is adsorbed. Each fragment is alone in its cell on a clean face, where a film that grows is crowded and rough. Energies are electronic, with no zero-point energy unless they say so. The slab is Ta48N48, with its lowest 56 atoms held, in a cell of 1.12 nm² by 27.5 Å, with a dipole correction. Its k-mesh is 2×2 shifted for structures and 3×3 shifted for energies, which are extrapolated from a Gaussian smearing of 0.2 eV. Each energy had a search for lower electronic states. rev-vdW-DF2's also tested for a magnet, and the other methods have spin only where it found one. Wavenumbers are with the slab held still, so by the reduced mass the stretch of a bond to one of its atoms is too low, by up to about half where that atom is much the lighter. Reactants and products are each at their lowest found, and apart, from runs that aren't among those timed here. Atoms count as bonded within 1.22 times the sum of their covalent radii plus 0.1 Å, and hollows of different stacking aren't told apart.", "search": "The learned potential PET-MAD began 18 scans and 40 guesses with the bonds half made, and refined the lowest, which it also tried at 24 other places. Another learned potential climbed from 32 copies of the lowest tops. A second search began from a low pose of Ta(NH2)I4* that DFT had relaxed. DFT tried 5 of the lowest paths, and a lower one may exist. Moves between sites and conformers are taken to be faster than the step. One calculator jumped between all these structures, which is the likely cause of any warning on its trajectory's energy.", "known_errors": ["Against 15 barriers of small molecules on Ru, Rh, Ir and NiAl, derived from measurements (three are those of functionals that match molecular beams, one of them RPBE), the mean absolute error was 0.41 eV (46% of the mean size) in rev-vdW-DF2, 0.50 (55%) in r²SCAN+rVV10, 0.35 (39%) in optB88-vdW and 0.16 (18%) in RPBE. On average rev-vdW-DF2 put the 7 from the gas 0.56 eV (77%) too low, the 5 splittings on the surface 0.29 eV (31%) too low and the 3 recombinations 0.28 eV (22%) too high. In rev-vdW-DF2, 29 differences between them of over 0.2 eV (0.87 on average) were 58% off, and 86% had the right sign. So rev-vdW-DF2 missed our pass mark (0.2 eV and 25%, with differences under 50% off and 85% right in sign). RPBE met it. Trends between faces are barely tested. No measured case had a halogen, a precursor or a large ligand, or was on Mo or a silicide.", "In all 26 whole reactions that were checked against tabulated enthalpies (of metal halides, carbonyls and RuO₄), all four methods put the way from the gaseous precursor to the film too far uphill, by a mean 1.6 to 1.9 eV a molecule (47% to 57% of the mean size). Their spread doesn't show this error, and how it's shared among the steps is unknown.", "A random 162 steps were searched again on PET-MAD alone, about three times as hard and from another seed. In rev-vdW-DF2 its top was over 0.1 eV lower (about 14% of a typical barrier) in 24, and that much higher in 11. Only 10 of the lower ones were converged saddles that lead to the products, and those were at most 0.5 eV lower.", "As a test of the program alone, VASP made r²SCAN+rVV10 single points on the same structures for 1099 steps of smaller fragments without spin. Its barriers differed from our DFT code's by a mean 0.004 eV (0.6% of their mean size), and by at most 0.03."], "outcome": "The top is a saddle that was converged on DFT's forces, with a negative curvature along its mode. DFT relaxations from its two sides gave the structures before and after it. Those could stop at 0.05 eV/Å, so either may be a shelf and no true minimum.", "top_above_the_reactants_eV": {"rev-vdW-DF2": 0.06, "r²SCAN+rVV10": 0.06, "optB88-vdW": 0.05, "RPBE": 0.05, "range": "0.01 eV, of values near zero (0.01 eV without RPBE)"}, "reaction_energy_eV": {"rev-vdW-DF2": -1.27, "r²SCAN+rVV10": -1.36, "optB88-vdW": -1.27, "RPBE": -1.15, "range": "0.21 eV, 17% of their mean size (0.09 eV without RPBE)", "signs": "agree"}, "rates": {"about": "By transition-state theory, at kT/h over the highest in free energy of the top and the two sides, with no tunnelling, diffusion or count of equivalent paths. Where two fragments meet, a constant is per site, and is to be multiplied by both coverages. The adsorbate's atoms vibrate harmonically on a rigid slab, with imaginary modes and those under 50 cm⁻¹ raised to that, which understates the entropy of what is loosely bound.", "°C": [200, 300, 400], "forward": {"rev-vdW-DF2_zero_point_change_to_the_top_eV": 0.0, "rev-vdW-DF2_prefactor_over_the_top_at_300_°C_per_s": "1.9e+12", "log10_rate_constant_per_s": {"rev-vdW-DF2": [11.7, 11.8, 11.9], "r²SCAN+rVV10": [11.7, 11.8, 11.9], "optB88-vdW": [11.8, 11.9, 11.9], "RPBE": [11.7, 11.8, 11.9], "range": [0.1, 0.1, 0.0], "range_without_RPBE": [0.1, 0.1, 0.0]}}, "backward": {"rev-vdW-DF2_zero_point_change_to_the_top_eV": 0.0, "rev-vdW-DF2_prefactor_over_the_top_at_300_°C_per_s": "1.5e+12", "log10_rate_constant_per_s": {"rev-vdW-DF2": [-2.0, 0.5, 2.2], "r²SCAN+rVV10": [-2.9, -0.3, 1.6], "optB88-vdW": [-1.9, 0.6, 2.3], "RPBE": [-0.7, 1.6, 3.1], "range": [2.2, 1.9, 1.5], "range_without_RPBE": [1.0, 0.9, 0.7]}}}, "in_rev-vdW-DF2": {"apart": {"Ta(NH2)I4*": "Ta to 1 N and 3 Ta; I to 2 Ta (×2); I to 1 Ta; N to 1 Ta", "Ta(NH2)I3*": "Ta to 2 N and 4 Ta; I to 2 Ta; I to 1 Ta (×2); N to 1 Ta", "I*": "I to 2 Ta"}, "along_the_path": {"before": {"eV_against_the_top_on_the_structures_mesh": -0.04, "parting_Ta1–I3_Å": 3.01, "bonded": "Ta to 1 N and 3 Ta; I to 2 Ta (×2); I to 1 Ta; N to 1 Ta"}, "top": {"eV_against_the_top_on_the_structures_mesh": 0.0, "parting_Ta1–I3_Å": 3.35, "bonded": "Ta to 1 N and 3 Ta; I to 2 Ta (×2); I to 1 Ta; N to 1 Ta"}, "after": {"eV_against_the_top_on_the_structures_mesh": -0.9, "parting_Ta1–I3_Å": 5.25, "bonded": "Ta to 2 N and 3 Ta; I to 2 Ta (×2); I to 1 Ta; N to 1 Ta"}}, "at_the_top": {"bonds_to_the_slab_Å": {"Ta1–N(s)": [2.04], "Ta1–Ta(s)": [2.79, 3.57, 3.65], "I2–Ta(s)": [2.9, 3.11], "I3–Ta(s)": [2.77], "I5–Ta(s)": [2.8, 3.4], "N6–Ta(s)": [2.31]}, "own_bonds_Å": {"Ta1–I2": 3.08, "Ta1–I3": 3.35, "Ta1–I4": 2.81, "Ta1–I5": 2.9, "Ta1–N6": 2.18, "N6–H7": 1.03, "N6–H8": 1.03}, "bader_charge_e": -0.71, "bader_charges_e": {"Ta1": 1.68, "I2": -0.46, "I3": -0.47, "I4": -0.5, "I5": -0.44, "N6": -1.24, "H7": 0.37, "H8": 0.35}, "work_function_eV": {"clean": 4.28, "with_it": 4.76}, "d_band_centre_of_the_bonded_atoms_when_clean_eV": 0.9, "largest_move_of_a_slab_atom_Å": 0.18, "wavenumbers_cm-1": "40i 28 33 41 51 60 64 77 79 111 114 124 133 138 176 251 373 415 544 800 840 1506 3315 3383", "structure_Å": "Ta1 0.00 0.00 1.43; I2 2.71 -1.43 1.76; I3 -2.03 -2.52 2.26; I4 0.12 0.14 4.24; I5 -2.48 1.43 1.89; N6 1.29 1.75 1.42; H7 0.85 2.50 1.97; H8 2.19 1.57 1.89; Ta(s) -0.40 0.02 -1.34; Ta(s) -1.67 -2.52 -0.48; Ta(s) -1.65 2.62 -0.51; N(s) 0.07 -1.52 0.07; Ta(s) 1.54 -2.62 -0.87; Ta(s) 3.75 0.00 -0.53; Ta(s) -3.87 0.00 -0.87; Ta(s) 1.53 2.57 -0.72"}}, "run_times": ["a search for a fragment's poses with the learned potential PET-MAD (104 atoms): 830 s on 16 vCPUs (Intel Xeon).", "a search for a step's saddles with the learned potential PET-MAD, 2 runs (104 atoms): 930 to 2,893 s each on 16 vCPUs (AMD EPYC, Intel Xeon).", "rev-vdW-DF2 search for a saddle and its ends in our DFT code, with the learned potential PET-MAD choosing the steps, 3 runs (104 atoms): 1,673 to 4,665 s each on 16 vCPUs (AMD EPYC, Intel Xeon).", "rev-vdW-DF2 relaxation of a slab in our DFT code (96 atoms): 72 s on 16 vCPUs (AMD EPYC).", "rev-vdW-DF2 single point on a slab in our DFT code, with a search for lower electronic states, 3 runs (96 to 104 atoms): 88 to 1,557 s each on 16 vCPUs (AMD EPYC, Intel Xeon).", "r²SCAN+rVV10 single point on a slab in our DFT code, with a search for lower electronic states, 2 runs (96 to 104 atoms): 280 to 903 s each on 16 vCPUs (AMD EPYC, Intel Xeon).", "optB88-vdW single point on a slab in our DFT code, with a search for lower electronic states, 2 runs (96 to 104 atoms): 127 to 197 s each on 16 vCPUs (AMD EPYC, Intel Xeon).", "RPBE single point on a slab in our DFT code, with a search for lower electronic states, 2 runs (96 to 104 atoms): 103 to 159 s each on 16 vCPUs (Intel Xeon).", "searches for saddles and their ends with a learned potential, and not DFT (104 atoms): 29 s on one shared H100.", "rev-vdW-DF2 force constants of an adsorbate by finite differences in our DFT code, 2 runs (104 atoms): 591 to 643 s each on 16 vCPUs (AMD EPYC)."]}